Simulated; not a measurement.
{"material": "amorphous SiO₂/largely crystalline HfO₂ with an oxide layer of 75% Ti and 25% Ge", "family": "dipole layers between amorphous silica and largely crystalline hafnia", "design": {"dopant": "Ti", "codopant": "Ge", "share": 25}, "added_cations_1e14_per_cm2": {"Ge": 1.81, "Ti": 5.44}, "method": "Learned potentials made this structure. NEP89 quenched the two films, and PET-MAD relaxed them, and then, with every mass set to 25 u, melted the middle of the stack at 5000 K, held it at 3200 K for 4.5 ps, cooled it to 1400 K in 9 ps and then to 100 K, and relaxed it. r²SCAN at 500 eV (PAW, Γ point, dipole correction) then relaxed it for up to 12 steps, towards 0.12 eV/Å. Atoms tagged 0 stayed where the potentials put them, and those tagged 2 moved as one body. The undoped stacks' and crystalline oxides' values were calculated beforehand in the DFT code, with the same PAW files. A threshold shift is the vacuum step of a blank, which is the same stack with a layer of HfO₂, less this stack's.", "check_against_measurements": "This method missed its check: for six elements, differences between mean shifts were 0.32 V off, where 0.25 was allowed and predicting no change gives 0.44. That supports a large change's direction, and not its size. The other quantities are unchecked. No measured shift was compared for Ge. Measured with Ti alone, in other stacks: about +0.25 V for 1 nm of its oxide (Maeng et al., Applied Physics Letters 96, 082905, 2010).", "limits": "There is no silicon channel, gate metal or fixed charge, and the layer was put at the interface by hand. The potentials have no explicit long-range electrostatics. PET-MAD's energies favour large dipoles more than r²SCAN's do, so it probably exaggerates differences between layers. The slab's free faces can set its gap. The melt's height is fixed by an assumed volume for each oxide, which the added thickness mostly repeats.", "note": "This is one small glass. Its step scatters from glass to glass by 0.6 to 1.2 V, depending on the layer, so only the mean of many is a prediction. A state's shares are as the DFT code divides it among the atoms, and another division would give other shares.", "zero_of_the_shifts": "The blank only adds HfO₂ to HfO₂, which should shift nothing, yet its vacuum step lies 0.26 ± 0.05 V from that of the stack with no layer, for an unknown cause. So the zero of these shifts is unsure by about that much, and those from the blank were mostly more negative than the measured ones. This layer's mean shift is negative from the blank and positive from the stack with no layer, so the calculation doesn't show which way it moves a threshold.", "threshold_shift_of_all_cells_V": {"mean": -0.078, "standard_error": 0.054, "cells": 124, "mean_from_the_stack_with_no_layer": 0.187}, "r2SCAN": {"vacuum_step_hafnia_less_silica_eV": -1.655, "slab_gap_eV": 3.411, "highest_filled_state_shares": {"O": 0.95, "Si": 0.0, "Hf": 0.04, "Ti": 0.0, "Ge": 0.0}, "lowest_empty_state_shares": {"O": 0.2, "Si": 0.0, "Hf": 0.04, "Ti": 0.76, "Ge": 0.0}, "threshold_shift_V": 0.365, "largest_force_left_eV_per_angstrom": 0.136, "dopants": {"Ge": {"effective_coordination_number": 3.86, "oxygen_bond_angstrom": 1.744, "share_of_its_oxygens_on_Si": 0.5, "share_of_its_oxygens_on_Hf": 0.38}, "Ti": {"effective_coordination_number": 4.45, "oxygen_bond_angstrom": 1.877, "share_of_its_oxygens_on_Si": 0.25, "share_of_its_oxygens_on_Hf": 0.67}}, "Si_O_Si_bridges": 41, "oxygens_on_one_Si": 14, "O_O_bonds": 0}, "structure_from_the_learned_potentials": {"cell_angstrom": [10.5, 10.5, 29.0], "elements": "O Si O Si O O O Si Si Si Si O O O O O O O Si O O O O O O O O Si Si O O O Si Si Si Si O O O O O Si O Si Si O O Si O O O Si Si Si O O Si O O O O O O O O O O Si Si O O Si O O O Hf Hf O O O O Hf Hf O O Hf O O O Hf Hf O Hf O O O O O O Hf Hf Hf O Hf Hf O O O O O O O O O Hf Hf Hf O O O O Hf Hf O O O Hf O O Hf O Hf Hf O Hf O O O O Hf O O O O Ti O Ge O O O O O O Ti O O Ti Ti Ti O O O O O Ge O O Ti", "tags": "000111001000100001110011001000101100001100001110000111111100111110111110122111221122221221111121112222111211111111122221222222111121212122122222111111111111111111111111", "positions_angstrom": [[5.39, 8.342, 5.75], [2.246, 3.444, 5.834], [2.34, 6.485, 7.818], [3.672, 9.196, 10.482], [8.977, 5.752, 10.186], [7.088, 1.406, 12.12], [1.194, 2.421, 5.116], [0.856, 8.887, 6.332], [8.996, 4.314, 9.394], [4.861, 2.137, 6.448], [2.404, 6.354, 6.189], [0.125, 1.775, 7.441], [9.817, 8.444, 9.775], [1.341, 10.381, 5.895], [5.27, 7.155, 8.065], [6.27, 3.005, 6.46], [5.158, 4.375, 8.308], [3.939, 5.349, 10.614], [3.552, 1.676, 9.374], [4.765, 4.155, 12.96], [3.773, 2.955, 5.541], [7.704, 4.504, 8.344], [4.726, 6.771, 12.73], [0.543, 2.264, 18.26], [3.962, 6.274, 5.82], [1.108, 8.76, 7.93], [2.687, 8.238, 9.708], [6.443, 4.4, 7.313], [5.823, 9.786, 6.363], [7.312, 9.922, 5.774], [8.564, 0.088, 10.476], [1.628, 7.661, 5.594], [4.474, 3.841, 14.522], [9.134, 8.122, 13.309], [0.986, 2.712, 8.421], [5.941, 8.342, 8.921], [6.418, 5.698, 6.321], [5.719, 9.681, 7.992], [3.802, 0.192, 9.896], [7.775, 7.267, 13.465], [4.353, 1.982, 7.999], [0.433, 1.247, 5.938], [5.031, 0.62, 5.89], [8.786, 10.09, 6.327], [9.939, 7.004, 10.555], [5.171, 8.542, 10.333], [3.133, 9.261, 11.992], [1.553, 7.498, 8.831], [9.752, 8.802, 6.064], [9.444, 0.815, 5.475], [1.853, 4.984, 5.498], [1.644, 4.625, 13.94], [3.985, 5.449, 12.231], [3.72, 9.934, 13.336], [0.758, 1.52, 15.307], [2.457, 5.362, 12.77], [8.436, 0.487, 12.045], [8.563, 3.07, 10.333], [0.121, 3.906, 9.068], [8.699, 10.322, 7.943], [7.497, 8.315, 9.238], [6.26, 4.352, 10.713], [3.297, 0.862, 16.16], [0.822, 6.535, 9.878], [1.924, 1.868, 9.432], [2.088, 3.343, 7.432], [1.311, 5.634, 15.125], [8.651, 9.47, 9.331], [4.879, 4.231, 9.898], [5.811, 7.911, 15.535], [8.189, 3.954, 12.928], [5.295, 6.881, 6.463], [8.789, 1.047, 19.967], [7.75, 0.52, 23.88], [7.422, 9.27, 22.067], [5.127, 9.132, 19.699], [5.97, 7.98, 13.582], [5.266, 5.495, 18.33], [10.191, 0.525, 23.829], [4.893, 9.276, 21.87], [10.168, 9.13, 18.669], [9.73, 1.672, 16.642], [1.06, 4.02, 22.355], [2.499, 4.019, 23.882], [4.94, 7.524, 23.829], [8.896, 5.77, 23.455], [7.047, 5.442, 16.623], [7.75, 4.02, 23.884], [2.173, 2.27, 22.068], [9.697, 2.804, 19.672], [10.102, 8.556, 16.622], [5.774, 0.55, 20.247], [4.196, 6.03, 19.927], [1.129, 0.247, 20.256], [2.5, 0.519, 23.881], [3.06, 0.939, 13.391], [9.097, 4.862, 19.298], [2.374, 4.102, 16.933], [7.422, 2.271, 22.068], [3.644, 5.769, 23.456], [3.645, 9.268, 23.455], [6.31, 4.021, 22.357], [0.834, 4.006, 20.197], [7.266, 4.372, 18.277], [8.986, 9.698, 20.065], [2.172, 9.27, 22.067], [1.644, 9.008, 17.132], [5.899, 7.363, 20.322], [8.243, 7.849, 16.911], [6.047, 2.718, 17.89], [10.019, 8.282, 14.645], [6.501, 3.904, 20.188], [5.155, 2.559, 15.185], [3.739, 3.943, 20.092], [5.145, 2.435, 19.776], [1.059, 0.52, 22.356], [8.896, 2.27, 23.457], [10.191, 4.025, 23.826], [10.145, 2.277, 21.871], [2.788, 3.398, 14.471], [7.751, 7.52, 23.881], [1.06, 7.52, 22.353], [8.895, 9.27, 23.456], [2.5, 7.518, 23.88], [10.144, 9.279, 21.87], [10.144, 5.779, 21.87], [2.287, 3.382, 18.736], [0.767, 7.462, 20.228], [8.574, 2.808, 17.929], [3.683, 9.078, 16.618], [2.172, 5.768, 22.067], [1.754, 9.173, 19.267], [6.31, 7.52, 22.356], [5.737, 0.027, 16.68], [6.309, 0.519, 22.355], [3.734, 2.01, 18.374], [7.423, 5.769, 22.069], [10.191, 7.525, 23.826], [8.878, 2.686, 15.21], [3.645, 2.269, 23.457], [4.895, 2.276, 21.873], [4.94, 4.024, 23.828], [4.941, 0.522, 23.828], [4.894, 5.779, 21.872], [7.282, 3.173, 11.605], [3.362, 7.861, 19.938], [9.435, 2.913, 13.597], [4.634, 5.183, 15.365], [9.983, 7.384, 12.12], [3.578, 9.897, 18.566], [7.288, 9.327, 18.994], [5.34, 9.816, 13.223], [3.306, 9.103, 14.652], [5.462, 6.289, 16.612], [9.629, 1.439, 12.642], [8.495, 9.588, 12.866], [6.992, 9.044, 17.185], [0.312, 5.879, 19.433], [4.955, 1.645, 16.788], [0.44, 3.764, 13.36], [9.008, 10.335, 16.592], [5.387, 8.19, 17.807], [0.268, 6.523, 17.622], [2.192, 5.591, 18.901], [2.391, 1.577, 14.858], [3.388, 7.009, 16.749], [4.223, 2.802, 10.321], [1.957, 5.876, 16.868]]}, "structure_after_r2SCAN": {"cell_angstrom": [10.5, 10.5, 29.0], "elements": "O Si O Si O O O Si Si Si Si O O O O O O O Si O O O O O O O O Si Si O O O Si Si Si Si O O O O O Si O Si Si O O Si O O O Si Si Si O O Si O O O O O O O O O O Si Si O O Si O O O Hf Hf O O O O Hf Hf O O Hf O O O Hf Hf O Hf O O O O O O Hf Hf Hf O Hf Hf O O O O O O O O O Hf Hf Hf O O O O Hf Hf O O O Hf O O Hf O Hf Hf O Hf O O O O Hf O O O O Ti O Ge O O O O O O Ti O O Ti Ti Ti O O O O O Ge O O Ti", "tags": "000111001000100001110011001000101100001100001110000111111100111110111110122111221122221221111121112222111211111111122221222222111121212122122222111111111111111111111111", "positions_angstrom": [[5.39, 8.342, 5.75], [2.246, 3.444, 5.834], [2.34, 6.485, 7.818], [3.675, 9.173, 10.513], [8.967, 5.752, 10.157], [7.062, 1.391, 12.115], [1.194, 2.421, 5.116], [0.856, 8.887, 6.332], [8.996, 4.31, 9.391], [4.861, 2.137, 6.448], [2.404, 6.354, 6.189], [0.125, 1.775, 7.441], [9.812, 8.457, 9.786], [1.341, 10.381, 5.895], [5.27, 7.155, 8.065], [6.27, 3.005, 6.46], [5.158, 4.375, 8.308], [3.92, 5.244, 10.728], [3.561, 1.657, 9.378], [4.799, 4.0, 13.095], [3.773, 2.955, 5.541], [7.704, 4.504, 8.344], [4.794, 6.617, 12.822], [0.458, 2.025, 18.466], [3.962, 6.274, 5.82], [1.108, 8.76, 7.93], [2.68, 8.238, 9.72], [6.443, 4.4, 7.313], [5.823, 9.786, 6.363], [7.312, 9.922, 5.774], [8.565, 0.108, 10.479], [1.628, 7.661, 5.594], [4.495, 3.66, 14.658], [9.094, 8.13, 13.329], [0.986, 2.712, 8.421], [5.941, 8.342, 8.921], [6.418, 5.698, 6.321], [5.719, 9.681, 7.992], [3.779, 0.179, 9.941], [7.746, 7.308, 13.677], [4.353, 1.982, 7.999], [0.433, 1.247, 5.938], [5.031, 0.62, 5.89], [8.786, 10.09, 6.327], [9.912, 7.01, 10.548], [5.17, 8.532, 10.332], [3.171, 9.179, 12.042], [1.553, 7.498, 8.831], [9.752, 8.802, 6.064], [9.444, 0.815, 5.475], [1.853, 4.984, 5.498], [1.67, 4.494, 14.082], [4.024, 5.301, 12.35], [3.671, 9.769, 13.457], [0.778, 1.533, 15.424], [2.52, 5.26, 12.959], [8.418, 0.482, 12.055], [8.572, 3.071, 10.344], [0.121, 3.906, 9.068], [8.699, 10.322, 7.943], [7.497, 8.324, 9.241], [6.269, 4.362, 10.734], [3.242, 0.642, 16.307], [0.811, 6.551, 9.89], [1.937, 1.882, 9.433], [2.088, 3.343, 7.432], [1.314, 5.435, 15.32], [8.648, 9.485, 9.339], [4.89, 4.21, 9.915], [5.515, 7.697, 15.76], [8.187, 3.939, 12.953], [5.295, 6.881, 6.463], [8.669, 0.752, 20.113], [7.586, 0.164, 24.133], [7.258, 8.914, 22.32], [4.952, 8.784, 19.95], [5.892, 7.833, 13.834], [5.082, 5.154, 18.561], [10.027, 0.169, 24.082], [4.73, 8.92, 22.124], [10.063, 8.745, 18.691], [9.75, 1.733, 16.73], [0.896, 3.664, 22.609], [2.335, 3.663, 24.135], [4.777, 7.169, 24.082], [8.732, 5.414, 23.709], [7.005, 5.374, 17.028], [7.586, 3.664, 24.137], [2.009, 1.914, 22.321], [9.569, 2.496, 19.868], [10.029, 8.614, 16.574], [5.604, 0.194, 20.471], [4.038, 5.679, 20.178], [0.794, -0.269, 20.431], [2.336, 0.163, 24.135], [3.02, 0.776, 13.533], [8.949, 4.562, 19.614], [2.305, 3.821, 17.147], [7.258, 1.916, 22.322], [3.481, 5.414, 23.71], [3.482, 8.913, 23.708], [6.146, 3.666, 22.61], [0.718, 3.663, 20.444], [7.135, 4.125, 18.571], [9.103, 9.422, 20.225], [2.008, 8.914, 22.32], [1.557, 8.688, 17.19], [5.728, 7.019, 20.56], [8.177, 7.893, 16.799], [5.949, 2.458, 18.121], [10.052, 8.312, 14.607], [6.374, 3.568, 20.447], [5.101, 2.358, 15.373], [3.625, 3.582, 20.357], [5.033, 2.093, 20.01], [0.895, 0.164, 22.609], [8.732, 1.915, 23.71], [10.027, 3.67, 24.079], [9.981, 1.921, 22.125], [2.808, 3.262, 14.604], [7.587, 7.164, 24.134], [0.896, 7.164, 22.607], [8.732, 8.914, 23.709], [2.336, 7.163, 24.133], [9.98, 8.923, 22.123], [9.98, 5.423, 22.123], [2.199, 3.098, 18.955], [0.578, 7.157, 20.445], [8.492, 2.636, 18.096], [3.615, 8.778, 16.724], [2.008, 5.413, 22.32], [1.612, 8.756, 19.337], [6.146, 7.164, 22.609], [5.645, -0.228, 16.953], [6.145, 0.164, 22.608], [3.646, 1.708, 18.573], [7.259, 5.413, 22.323], [10.027, 7.169, 24.08], [8.895, 2.746, 15.286], [3.481, 1.913, 23.711], [4.731, 1.92, 22.126], [4.776, 3.668, 24.082], [4.777, 0.166, 24.081], [4.73, 5.423, 22.125], [7.288, 3.159, 11.614], [3.201, 7.533, 20.156], [9.421, 2.909, 13.654], [4.677, 4.973, 15.54], [9.86, 7.341, 12.122], [3.438, 9.529, 18.721], [7.299, 8.994, 19.238], [5.301, 9.665, 13.44], [3.215, 8.908, 14.751], [5.35, 6.056, 16.894], [9.587, 1.433, 12.703], [8.479, 9.575, 12.847], [6.846, 8.808, 17.489], [0.182, 5.534, 19.678], [4.877, 1.416, 16.984], [0.459, 3.702, 13.428], [9.196, 10.393, 16.647], [5.324, 7.865, 18.072], [0.174, 6.039, 17.899], [2.116, 5.263, 19.178], [2.408, 1.446, 15.002], [3.288, 6.739, 17.028], [4.278, 2.758, 10.321], [1.849, 5.588, 17.102]]}, "run_times": ["melt and quench of 2 cells with the learned potential PET-MAD, 64 runs (168 atoms): 2,078 to 5,121 s each on 4 vCPUs (AMD EPYC, Intel Xeon).", "r²SCAN relaxation, 128 runs (168 atoms): 101 to 669 s each on 16 vCPUs (AMD EPYC, Intel Xeon).", "HSE06 single point, 4 runs (168 atoms): 376 to 597 s each on 16 vCPUs (AMD EPYC)."]}